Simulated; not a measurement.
{"formula": "BiCuO2", "space_group": "P2_1/m", "property": "Seebeck coefficient against doping and temperature", "of": {"carriers": "electrons"}, "method": {"name": "Boltzmann equation at a constant relaxation time, on r²SCAN's bands with spin–orbit coupling and without rVV10", "program": "The DFT code and BoltzTraP2 26.3.1", "known_error": "In our tests on 18 doped crystals with gaps under 1 eV in r²SCAN, it missed 76 measured coefficients by 24 μV/K in the median, and nine in ten by under 100."}, "notes": ["BoltzTraP2 interpolated the bands from 405 k-points that symmetry leaves distinct, and misses further points near the edges by about 2 meV.", "Each mass is that of one parabolic band with as many electrons and the same conductivity or Seebeck coefficient. Those are of the electrons alone, and count the undoped crystal's own among them.", "The values without an axis are for grains of all orientations side by side. In so low a symmetry the axes are the conductivity's principal ones, which are found anew at each doping and temperature.", "While one sign of carrier conducts, the coefficient depends on how the relaxation time changes with energy, and not on its length. The second set of values has scattering in proportion to the density of states, which in doped crystals missed measurements by more, nearly always falling short, and sometimes had the wrong sign.", "Doping only moves the Fermi level in the static crystal's bands, which is crude at 10²¹ per cm³. Phonon drag and polarons are left out, and whether the crystal can be so doped or so heated isn't calculated.", "The remaining notes are on the crystal's structure and ground state.", "r²SCAN binds monovalent Cu in oxides too weakly against divalent Cu and the metal, by about 0.1 eV for each Cu atom in our test against measurement. So it makes Cu₂O unstable against CuO and Cu, though the real one is stable.", "r²SCAN+rVV10 puts Cu's and Ag's filled d levels too high, so such a compound's gap is typically 0.8 to 1.5 eV too narrow, and can close."], "caution": "Some of these results are doubtful; see the notes after them.", "values": {"net_doping_per_cm3": [1e+18, 1e+19, 1e+20, 1e+21], "seebeck_coefficient_microvolt_per_K": {"300 K": [-400, -210, -68, null], "600 K": [-493, -298, -127, null], "900 K": [-476, -357, -180, -88]}, "seebeck_coefficient_with_scattering_by_density_of_states_microvolt_per_K": {"300 K": [-348, -164, -39, null], "600 K": [-438, -244, -79, null], "900 K": [-465, -292, -112, -4]}, "seebeck_coefficient_by_axis_microvolt_per_K": {"best conducting": {"300 K": [-400, -210, -68, null], "600 K": [-493, -298, -127, null], "900 K": [-511, -358, -180, -93]}, "second": {"300 K": [-402, -212, -70, null], "600 K": [-497, -302, -132, null], "900 K": [-428, -363, -187, -91]}, "third": {"300 K": [-398, -208, -65, null], "600 K": [-488, -293, -121, null], "900 K": [-473, -349, -169, -69]}}, "conductivity_over_relaxation_time_1e18_per_ohm_m_s": {"300 K": [0.058, 0.57, 5.3, null], "600 K": [0.055, 0.54, 5.1, null], "900 K": [0.068, 0.51, 4.8, 37]}, "conductivity_over_relaxation_time_by_axis_1e18_per_ohm_m_s": {"best conducting": {"300 K": [0.081, 0.8, 7.3, null], "600 K": [0.076, 0.75, 7.0, null], "900 K": [0.092, 0.71, 6.7, 52]}, "second": {"300 K": [0.05, 0.5, 4.7, null], "600 K": [0.048, 0.48, 4.6, null], "900 K": [0.065, 0.46, 4.5, 38]}, "third": {"300 K": [0.043, 0.43, 3.8, null], "600 K": [0.04, 0.39, 3.6, null], "900 K": [0.048, 0.36, 3.3, 21]}}, "undoped_seebeck_coefficient_microvolt_per_K": {"600 K": -504, "900 K": -370}, "undoped_seebeck_coefficient_with_scattering_by_density_of_states_microvolt_per_K": {"600 K": -788, "900 K": -523}, "undoped_seebeck_coefficient_by_axis_microvolt_per_K": {"best conducting": {"600 K": -703, "900 K": -501}, "second": {"600 K": -257, "900 K": -205}, "third": {"600 K": -523, "900 K": -385}}, "undoped_conductivity_over_relaxation_time_1e18_per_ohm_m_s": {"600 K": 0.00094, "900 K": 0.037}, "undoped_conductivity_over_relaxation_time_by_axis_1e18_per_ohm_m_s": {"best conducting": {"600 K": 0.0012, "900 K": 0.046}, "second": {"600 K": 0.00098, "900 K": 0.039}, "third": {"600 K": 0.00068, "900 K": 0.026}}, "undoped_carriers_of_each_sign_per_cm3": {"600 K": 1.4e+16, "900 K": 6.1e+17}, "fermi_level_above_the_conduction_band_bottom_eV": {"300 K": [-0.05, 0.01, 0.15, null], "600 K": [-0.17, -0.04, 0.13, null], "900 K": [-0.28, -0.12, 0.1, 0.48]}, "conductivity_mass_in_electron_masses": {"300 K": [0.48, 0.49, 0.53, null], "600 K": [0.52, 0.52, 0.56, null], "900 K": [0.55, 0.55, 0.59, 0.76]}, "seebeck_mass_in_electron_masses": {"300 K": [0.48, 0.49, 0.5, null], "600 K": [0.5, 0.5, 0.52, null], "900 K": [0.54, 0.54, 0.58, 1.0]}, "highest_power_factor_over_relaxation_time_1e10_W_per_m_K2_s": {"300 K": 4.3, "600 K": 15, "900 K": 29}, "doping_at_that_power_factor_per_cm3": {"300 K": 9e+20, "600 K": 1e+21, "900 K": 1e+21}, "seebeck_coefficient_at_that_power_factor_microvolt_per_K": {"300 K": -35, "600 K": -63, "900 K": -88}, "with_a_coefficient_of_at_least_100_microvolt_per_K": {"highest_power_factor_over_relaxation_time_1e10_W_per_m_K2_s": {"300 K": 2.9, "600 K": 8.2, "900 K": 25}, "doping_at_that_power_factor_per_cm3": {"300 K": 3e+19, "600 K": 1e+20, "900 K": 6e+20}, "seebeck_coefficient_at_that_power_factor_microvolt_per_K": {"300 K": -133, "600 K": -127, "900 K": -100}}, "gap_of_these_bands_eV": 0.94}, "structure": {"cell": {"a": 6.019, "b": 3.559, "c": 6.624, "beta": 117.71}, "sites": [["Bi", "2e", 0.0864, 0.25, 0.2723], ["Cu", "2e", 0.4667, 0.25, 0.8393], ["O", "2e", 0.1248, 0.25, 0.6964], ["O", "2e", 0.7994, 0.25, 0.9205]], "relaxed_in": "r²SCAN+rVV10", "starting_structure": "a calculated one from the Materials Project"}, "ground_state": {"method": "r²SCAN+rVV10", "program": "dft", "energy_above_hull_meV_per_atom": 63, "magnetic_order": "none"}, "notes_on_the_results": {"notes": ["The undoped crystal's own electrons and holes change the coefficient by 10 μV/K or more up to 10¹⁸ per cm³ at 900 K, and the second set's often at heavier doping and lower temperature too. Those values hang on the gap, and on giving electrons and holes the same relaxation time. r²SCAN usually makes a gap too narrow. HSE06 gives these bands a gap of 1.75 eV.", "The bands have a gap of 0.94 eV, against a gap of 1.02 eV without spin–orbit coupling.", "Within 0.3 eV of their bottom, the conduction bands have minima at the zone-boundary point k = (0.5, 0, 0) (one valley). Here k is in the reciprocal axes of the conventional cell. Valleys with a barrier of under 15 meV between them count as one.", "The undoped values hang on the gap, and the coefficient above all on the assumption that electrons and holes have the same relaxation time. At 600 K they hold only for a perfect crystal, since a real one's defects can outnumber so few carriers. At 600 K the coefficient can be tens of μV/K off, since the sums count no state over 18 kT from the Fermi level. At 300 K the gap is too wide for the sums to give them.", "A null Seebeck coefficient at one doping is where the Fermi level would lie over 0.5 eV beyond the gap, which wasn't calculated.", "The highest power factor is sought among the dopings of 10¹⁷ to 10²¹ per cm³ that give the coefficient the carriers' own sign, and leave the Fermi level within 0.5 eV of the gap. At 300, 600 and 900 K it is still rising at one of those limits. At 300, 600 and 900 K its coefficient is under 100 μV/K in size, so the carriers' own conduction of heat would leave a poor thermoelectric.", "The remaining notes are on the crystal's structure and ground state.", "Learned potentials relaxed some other structures of this formula and put them higher, and DFT didn't calculate them, so one may still be lower."]}, "run_times": {"this_property": ["r²SCAN single point, 2 runs (8 atoms): 7 s (80 k-points) and 12 s (288 k-points) on 4 vCPUs (AMD EPYC).", "r²SCAN single point with band energies, 3 runs (8 atoms, 80 k-points): from 9 s (bands at 42 k-points) to 17 s (bands at 153 k-points) on 4 vCPUs (AMD EPYC), summing to 35 s.", "r²SCAN+SOC single point with band energies, 3 runs (8 atoms, 80 k-points): from 11 s (bands at 47 k-points) to 27 s (bands at 307 k-points) on 16 vCPUs (AMD EPYC), summing to 53 s.", "BoltzTraP2, band interpolation and Boltzmann transport (8 atoms, 8 bands, 405 irreducible k-points): 6 s on 4 vCPUs (AMD EPYC).", "BoltzTraP2, band interpolation and search for valleys (8 atoms, 8 bands, 405 irreducible k-points): 5 s on 4 vCPUs (AMD EPYC).", "Together these used 18 vCPU-minutes."]}}